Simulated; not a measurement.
{"formula": "Nb3Ru4Cu", "space_group": "I4/mmm", "property": "relaxed structure and formation energy", "method": {"name": "r²SCAN", "program": "dft", "known_error": "On alloys and other crystals with few anions or none in our tests, it missed measured formation enthalpies by 0.05 eV per atom and volumes by 1.5% on average. Its competing phases and elements may have used any of our builds. Put on one zero, their energies agreed within 0.13 meV per atom in nine of ten, but about one magnetic run in fifty ended in another state."}, "notes": ["A learned potential took the relaxation's first steps, and DFT finished it. No distortion of lower symmetry was looked for, except any that an order of spins or orbitals brings, so the crystal may be unstable against one.", "The hull is built from a list of measured and predicted phases of these elements, in the same method. Most of those were relaxed by a learned potential and then loosely by DFT, which in a few left the potential's cell as it was.", "In our tests the cohesive energies of 22 transition metals missed by 0.4 eV per atom on average, and a compound carries its elements' errors in proportion.", "The states at the Fermi level are averaged over about 0.1 eV.", "A label such as Nb1 counts that element's sites, in the structure's order.", "The formation energy is relative to bcc Nb, hcp Ru and fcc Cu.", "Our list of phases has no other structure of this formula, so none was compared."], "values": {"formation_energy_eV_per_atom": -0.277, "energy_above_hull_meV_per_atom": 0, "cohesive_energy_eV_per_atom": 6.32, "band_gap_eV": 0.0, "states_at_fermi_level_per_eV_per_atom": 0.26, "unenhanced_sommerfeld_coefficient_mJ_per_K2_per_mol_of_atoms": 0.61, "density_g_per_cm3": 10.32, "volume_Å3_per_atom": 15.02, "magnetic_order": "none", "dimensions_of_bonding": 3, "is_polar": false, "nearest_neighbours_Å": {"Nb–Ru": 2.62, "Ru–Cu": 2.7}, "neighbours": {"Nb1": "8 Ru at 2.70 Å, 4 Cu at 3.13 Å and 2 Nb at 3.19 Å", "Nb2": "8 Ru (4 at 2.62 and 4 at 2.75 Å), 1 Cu at 2.96 Å and 5 Nb (4 at 3.13 and 1 at 3.19 Å)", "Ru": "6 Nb (2 at 2.62, 2 at 2.70 and 2 at 2.75 Å), 2 Cu at 2.70 Å and 6 Ru (1 at 3.04, 1 at 3.11 and 4 at 3.13 Å)", "Cu": "8 Ru at 2.70 Å and 6 Nb (2 at 2.96 and 4 at 3.13 Å)"}, "lowest_mixture_of_other_formulas": [{"formula": "Nb3Ru5", "space_group": "Pbam", "share_of_atoms": 0.5, "formation_energy_eV_per_atom": -0.292, "structure_is_from": "our own calculations"}, {"formula": "NbRu", "space_group": "Immm", "share_of_atoms": 0.375, "formation_energy_eV_per_atom": -0.309, "structure_is_by_analogy": true}, {"formula": "Cu", "share_of_atoms": 0.125}], "energy_above_that_mixture_meV_per_atom": -16}, "structure": {"cell": {"a": 4.421, "c": 12.297}, "sites": [["Nb", "2a", 0, 0, 0], ["Nb", "4e", 0, 0, 0.2595], ["Ru", "8g", 0, 0.5, 0.1263], ["Cu", "2b", 0, 0, 0.5]], "relaxed_in": "r²SCAN", "before_relaxation": {"source": "a guess, made by putting other elements into another crystal's structure, and relaxing or resizing it with learned potentials", "space_group": "I4/mmm", "cell": {"a": 4.429, "c": 12.356}, "sites": [["Nb", "2a", 0, 0, 0], ["Nb", "4e", 0, 0, 0.26], ["Ru", "8g", 0, 0.5, 0.1249], ["Cu", "2b", 0, 0, 0.5]]}}, "notes_on_the_results": {"notes": ["The relaxed crystal is itself among the listed phases, one built by analogy with a form of MgNb₃Ru₄.", "No lower state came from starting with parallel spins.", "Its electrons could fill whole bands, but these overlap the next by at least 0.79 eV."]}, "run_times": {"relaxation_and_ground_state": ["The learned potential PET-MAD, first guess at the structure, which DFT may not use (8 atoms): 11 s on 4 vCPUs (AMD EPYC).", "r²SCAN single point, 5 runs (8 atoms): from 7 s (75 k-points, spin-polarised) to 19 s (800 k-points) on 4 vCPUs (AMD EPYC), summing to 66 s.", "r²SCAN relaxation (8 atoms, 288 k-points, 5 steps): 17 s on 4 vCPUs (AMD EPYC).", "r²SCAN single point with band energies (8 atoms, 400 k-points, bands at 172 k-points): 22 s on 4 vCPUs (AMD EPYC).", "Together these used 7.7 vCPU-minutes."]}}